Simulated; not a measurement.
{"formula": "Zr5Ge3", "space_group": "P6_3/mcm", "property": "electron–phonon coupling and superconductivity", "method": {"name": "Harmonic phonons and their coupling to the electrons by linear response in r²SCAN, without spin–orbit coupling, and then the isotropic Eliashberg equations, with an assumed μ* of 0.13, the conventional value (arXiv:cond-mat/9604124), which we take at the phonons' root mean square energy", "program": "dft", "known_error": "In our tests on 39 superconductors it gave 0.3 to 5.5 times the measured transition temperature, and typically 1.3 times, on 20 its λ was typically 1.5 times the value inferred from experiment, and a few metals that hardly superconduct, or don't, got transitions of up to 12 K."}, "notes": ["The mesh of phonons stands for a supercell 11 Å wide. The electrons' smearing of 0.4 eV, with which the phonons were calculated, can hide a weak charge-density wave. For the sums over the Fermi surface, the phonons and their coupling were interpolated onto a much denser mesh.", "A transition temperature of zero means that none was found down to 0.1 K."], "caution": "Some of these results are doubtful; see the notes after them.", "values": {"electron_phonon_coupling_lambda": 0.27, "lambda_by_the_element_that_moves": {"Zr": 0.18, "Ge": 0.09}, "three_lowest_branches_share_of_lambda_percent": 7, "most_strongly_coupled_share_of_the_zone_that_gives_half_of_lambda_percent": 44, "superconducting_temperature_K": 0.0, "superconducting_temperature_at_other_mu_star_K": {"0.10": 0, "0.16": 0}, "superconducting_temperature_anisotropic_K": 0.0, "sommerfeld_coefficient_with_phonon_enhancement_mJ_per_K2_per_mol_of_formula_units": 9.4, "states_of_both_spins_at_fermi_level_per_eV_per_atom": 0.39, "plasma_energy_eV": 2.8, "root_mean_square_fermi_speed_1e6_m_per_s": 0.39, "coupling_weighted_logarithmic_mean_phonon_energy_meV": 18, "coupling_weighted_root_mean_square_phonon_energy_meV": 20, "lambda_times_mean_square_phonon_energy_meV2": 110, "phonon_energy_below_which_half_of_lambda_lies_meV": 17, "highest_phonon_energy_meV": 37}, "structure": {"cell": {"a": 8.081, "c": 5.617}, "sites": [["Zr", "4d", "1/3", "2/3", 0], ["Zr", "6g", 0.2544, 0, 0.25], ["Ge", "6g", 0.6125, 0, 0.25]], "relaxed_in": "r²SCAN", "starting_structure": "a calculated one from the Materials Project"}, "ground_state": {"method": "r²SCAN", "program": "dft", "energy_above_hull_meV_per_atom": 0, "magnetic_order": "none"}, "notes_on_the_results": {"notes": ["The density of states is averaged over much less than 0.1 eV, and a mean over that range differs from it.", "With an eighth of the points on the mesh for the Fermi surface, λ comes out within 1%. The full mesh's density of states is within 3% of the converged one. The phonons' own mesh wasn't refined."]}, "run_times": {"this_property": ["r²SCAN single point, 2 runs (16 atoms): 13 s (36 k-points) and 24 s (324 k-points) on 4 vCPUs (Intel Xeon).", "r²SCAN relaxation (16 atoms, 175 k-points, 3 steps): 14 s on 4 vCPUs (AMD EPYC 9R45).", "r²SCAN DFPT electron–phonon coupling with its ground state, Boltzmann resistivity and Eliashberg equations (16 atoms, 6×6×6 k-mesh, 2×2×2 q-mesh, 16×16×16 fine k- and q-mesh): 1.8 h on 60 vCPUs (AMD EPYC).", "Together these used 106 vCPU-hours."]}}